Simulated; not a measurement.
{"formula": "Gd2GeCl2", "space_group": "P-3m1", "property": "orbital make-up of the electronic states", "method": {"name": "r²SCAN+rVV10, with Löwdin's projections of the states", "program": "our DFT code", "known_error": "In our tests on 61 crystals, our DFT code and VASP agreed within 0.05 eV on a centre and 1 point on a share nine times in ten, but another choice of orbitals often changes a share by 10 to 60% of itself, and typically moves a centre by 0.1 eV, or by 0.3 for an early metal's d and 0.7 for a metal's p."}, "notes": ["Our DFT code projects the states on free atoms' orbitals, made orthogonal by Löwdin's method, and our own script averages over energy, so counts and shares are approximate.", "A shell's centre is the mean energy of the middle 80% of its filled states, over all its element's atoms, and its marks are the means around their 10% and 90% points. Its count includes its share of the bonds, so a formally empty shell has one too.", "r²SCAN puts Gd's filled 4f states about 3 eV too high, and its empty ones too low.", "Energies are from the valence-band top, and states are counted down to −12 eV, or −17 for Gd 5d, Ge 4s, Ge 4p and Cl 3p. A shell may have gaps between its marks, so its centre is a mean and needn't be a level. Weight in a distant band can pull a mark far out, and the centre too.", "The shares of the highest filled and the lowest empty state are means over any states that are degenerate with them. Those within 0.3 eV can differ, since a flatter band nearby can outweigh that state.", "The rest of the states lies in shells that aren't named, such as most elements' outer s, or in no orbital, as between the atoms. Most metals' empty p shells aren't projected on, so their neighbours' counts and shares take in part of that weight.", "The d shell of Gd is wide enough to take in part of the neighbours' states, so its weight in the filled states can be too high.", "These states are calculated without spin–orbit coupling, which would split Gd 4f.", "The remaining notes are on the crystal's structure and ground state.", "r²SCAN+rVV10 can choose the wrong magnetic order, or give one to a crystal that really has none."], "caution": "The crystal's structure or ground state is in some doubt; see the notes after the results.", "values": {"filled_shells": {"Gd 5d": {"electrons_per_atom": 1.8, "centre_eV": -2.75, "lower_mark_eV": -7.0, "upper_mark_eV": -0.5}, "Gd 4f": {"electrons_per_atom": 7.1, "centre_eV": -5.38, "lower_mark_eV": -5.5, "upper_mark_eV": -5.1}, "Ge 4s": {"electrons_per_atom": 1.3, "centre_eV": -7.66, "lower_mark_eV": -8.1, "upper_mark_eV": -6.3}, "Ge 4p": {"electrons_per_atom": 3.2, "centre_eV": -1.21, "lower_mark_eV": -2.3, "upper_mark_eV": -0.4}, "Cl 3p": {"electrons_per_atom": 5.4, "centre_eV": -5.07, "lower_mark_eV": -5.8, "upper_mark_eV": -4.4}}, "shares_within_0.3_eV_of_the_valence_band_top_percent": {"Ge 4p": 46, "Gd 5d": 42, "Gd 4f": 6, "Cl 3p": 5, "the rest": 2}, "shares_within_0.3_eV_of_the_conduction_band_bottom_percent": {"Gd 5d": 85, "Cl 3p": 5, "Gd 4f": 4, "Ge 4p": 3, "the rest": 3}, "shares_of_the_highest_filled_state_percent": {"Ge 4p": 45, "Gd 5d": 38, "Gd 4f": 9, "Cl 3p": 8, "the rest": 1}, "shares_of_the_lowest_empty_state_percent": {"Gd 5d": 89, "Cl 3p": 4, "Gd 4f": 2, "Ge 4p": 2, "the rest": 3}}, "structure": {"cell": {"a": 4.123, "c": 9.106}, "sites": [["Gd", "2d", "1/3", "2/3", 0.1794], ["Ge", "1a", 0, 0, 0], ["Cl", "2d", "1/3", "2/3", 0.6513]], "relaxed_in": "r²SCAN+rVV10", "starting_structure": "a calculated one, made by putting other elements into a structure from the Materials Project or the Crystallography Open Database and relaxing it with the learned potential PET-OMat"}, "ground_state": {"method": "r²SCAN+rVV10", "program": "our DFT code", "energy_above_hull_meV_per_atom": 0, "magnetic_order": "antiferromagnetic"}, "notes_on_the_results": {"notes": ["The remaining notes are on the crystal's structure and ground state.", "In r²SCAN+rVV10, a gap as narrow as this crystal's is often half the real one, or less."]}, "run_times": {"this_property": ["Our DFT code, r²SCAN+rVV10 single point with density of states (10 atoms, 112 k-points, 672-point k-mesh for the density of states, spin-polarised): 45 s on 16 vCPUs (AMD EPYC)."]}}